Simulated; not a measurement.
{"material": "amorphous Ge₈₆Ti₁₄ oxide", "nominal_atomic_percent": {"Ge": 28.67, "O": 66.67, "Ti": 4.67}, "how_its_cells_were_made": "The learned potential PET-MAD-S 1.6 cooled 6 melts of about 100 atoms (starting temperature 3300 to 3900 K) at 73 to 87 K/ps, with its pressure corrected to DFT's, to 45% of their starting temperature, and then to 300 K in a few ps. VASP, in r²SCAN+rVV10 without spin, then relaxed each glass's atoms and volume at 0 K. Springs kept the hot anions from pairing. So fast a quench leaves more disorder than a real glass has, and the composition may really crystallise or unmix.", "cell": "Number 5 of 6. One cell's values scatter about the glass's.", "atoms_in_the_cell": {"Ge": 29, "O": 66, "Ti": 4}, "structure": {"method": "A learned potential's quench, last relaxed in r²SCAN+rVV10 by our DFT code.", "cubic_cell_side_angstrom": 11.727, "positions_angstrom": {"Ge": [[10.13, 4.68, 0.24], [10.42, 3.83, 3.3], [0.98, 11.36, 6.24], [5.34, 9.93, 0.2], [7.46, 6.17, 11.21], [4.15, 7.24, 4.5], [2.35, 10.26, 11.56], [2.96, 7.64, 9.85], [5.8, 4.38, 9.16], [3.63, 2.34, 4.23], [0.37, 8.56, 5.38], [8.35, 9.31, 4.52], [5.92, 6.96, 7.04], [3.87, 11.23, 4.95], [2.51, 4.86, 5.55], [2.95, 9.36, 7.13], [7.56, 1.84, 8.09], [11.6, 0.22, 0.25], [5.88, 4.09, 2.49], [7.94, 1.82, 2.21], [7.16, 8.67, 9.36], [11.02, 5.68, 5.85], [2.83, 4.8, 8.69], [9.05, 1.6, 11.1], [3.02, 8.63, 2.19], [6.23, 11.05, 2.96], [8.41, 10.76, 7.55], [0.84, 1.64, 2.88], [7.09, 6.47, 4.15]], "O": [[8.56, 9.66, 6.22], [3.41, 5.69, 4.31], [7.14, 0.75, 3.35], [7.23, 5.0, 3.23], [4.82, 4.91, 1.4], [5.58, 7.14, 3.5], [1.89, 10.71, 7.61], [10.77, 2.61, 8.97], [5.99, 9.28, 10.48], [0.25, 1.19, 6.48], [0.31, 1.64, 1.2], [2.95, 6.97, 1.72], [6.43, 10.79, 1.23], [9.53, 10.11, 3.54], [4.28, 10.13, 6.24], [9.27, 3.21, 11.67], [6.74, 9.8, 4.07], [10.84, 4.69, 1.83], [10.81, 5.06, 7.46], [11.49, 10.15, 5.84], [6.91, 6.12, 5.87], [8.34, 9.91, 9.07], [6.51, 8.44, 7.75], [0.44, 8.78, 3.63], [4.13, 4.05, 9.59], [0.07, 0.2, 3.53], [4.98, 3.32, 3.77], [10.83, 7.43, 5.84], [2.12, 11.28, 4.89], [6.73, 2.9, 1.55], [5.62, 5.93, 8.39], [6.84, 4.65, 10.53], [7.12, 0.25, 7.45], [3.63, 8.61, 8.55], [11.12, 10.57, 1.21], [3.35, 5.12, 7.05], [11.21, 4.97, 10.63], [4.38, 1.14, 5.27], [4.18, 6.84, 10.81], [2.53, 3.16, 5.29], [1.88, 8.23, 6.24], [0.95, 5.54, 5.34], [0.17, 3.0, 3.73], [10.46, 0.64, 10.75], [7.92, 7.21, 9.88], [8.51, 0.85, 0.87], [8.92, 5.92, 0.37], [3.29, 8.65, 3.91], [6.34, 3.09, 8.1], [4.5, 7.51, 6.18], [2.6, 1.72, 2.93], [1.99, 8.71, 10.83], [9.19, 2.6, 3.14], [1.27, 11.49, 11.03], [2.08, 9.96, 1.58], [10.01, 4.89, 4.65], [6.44, 6.98, 0.62], [7.93, 1.54, 9.79], [8.89, 2.31, 7.03], [8.41, 7.6, 4.08], [4.6, 8.71, 1.26], [4.51, 11.03, 3.31], [2.05, 6.29, 9.24], [1.46, 3.75, 8.66], [9.91, 11.64, 7.84], [3.97, 10.86, 11.35]], "Ti": [[11.48, 4.25, 8.98], [4.61, 6.63, 0.84], [10.48, 1.55, 7.51], [11.24, 10.29, 3.0]]}}, "density": {"method": "The volume that VASP's r²SCAN+rVV10 gave after the learned potential's quench.", "known_error": "It was 4% from the measured density (root mean square) in 45 oxide glasses and dense films.", "g_per_cm3": 3.45}, "thermal_conductivity": {"method": "Calculated by the harmonic theory of Allen and Feldman, in r²SCAN+rVV10 without spin, by our plane-wave PAW DFT code. That relaxed the cell's atoms again at its volume, to 0.003 eV/Å, and found its force constants by perturbation theory, at 500 eV and Γ. They were interpolated to 4×4×4 wavevectors, with the long-ranged forces of the Born charges. A mode's diffusivity sums its couplings to the others by the heat flux, and we gave that sum's delta function a Gaussian's standard deviation of 1.1 meV, which is four spacings of the lower half of the modes. The modes have Bose–Einstein statistics, and the structure is frozen at every temperature. Anharmonicity, the long free paths of sound waves, any electrons' heat and a film's interfaces are left out.", "known_error": "It usually reads low, and it failed its check on films. For about 55 bulk oxide glasses at room temperature, it gave a median 0.8 of the measured value, and 0.65 to 1.1 for eight in ten. About a quarter of those were measured as diffusivities, which we multiplied by our own heat capacities. For 19 oxide and nitride films the median was 0.8 too, but that range was 0.5 to 1.6, and it predicted the changes between one laboratory's films no better than assuming none. In–Zn and In–Ga–Zn oxides read 0.45 to 0.75, and no oxide of Hf or Zr could be checked. Other temperatures are nearly unchecked, and the cold values can be much lower still, as Si₃N₄'s was at 100 K.", "at_300_k_w_per_m_k": 0.56, "along_x_y_and_z_at_300_k_w_per_m_k": [0.508, 0.6, 0.57], "by_temperature_w_per_m_k": {"100 K": 0.346, "150 K": 0.439, "200 K": 0.494, "250 K": 0.532, "300 K": 0.56, "400 K": 0.596, "500 K": 0.618, "600 K": 0.632}}, "dielectric_response": {"method": "Perturbation theory in r²SCAN+rVV10 by our DFT code, on a shifted 2×2×2 mesh, with the ions' part from the harmonic modes at Γ. One soft mode can dominate that part in a cell.", "known_error": "These weren't themselves checked against measurements. In 356 oxide cells both constants were a median 2% above those of a method in VASP, whose static constant erred by about 25% against measured oxides. That one was 1.6 to 1.8 times too high for five of nine films with much La or Zr, and only 0.4 to 0.6 of the four highest measured constants, those of Nb₂O₅, SrTa₂O₆, LaLuO₃ and a bismuth borate.", "electronic_dielectric_constant": 2.69, "static_dielectric_constant": 5.67, "mean_born_charges_e": {"Ge": 3.35, "O": -1.71, "Ti": 3.88}}, "run_times": ["r²SCAN+rVV10 relaxation, perturbation theory with a field and Allen–Feldman sums in our DFT code (99 atoms): 692 s on 16 vCPUs (AMD EPYC)."]}